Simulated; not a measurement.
{"defect": "a vacancy of O", "passivant": "F", "place": "0.5 Å into the amorphous In₃GaZn₂O₈ from interface 2, amorphous In₃GaZn₂O₈ over amorphous HfO₂", "stack": "amorphous HfO₂ on amorphous In₃GaZn₂O₈", "series": ["the passivants of one O vacancy (at O238, a vacancy of O) in a stack of amorphous HfO₂ on amorphous In₃GaZn₂O₈, by the passivant", "F, at the vacancy that O238 leaves in a stack of amorphous HfO₂ on amorphous InGa₃Zn₂O₈, and in stacks made from the same glass, by the channel's share of In among In and Ga"], "model": "The clean cell has 260 atoms and is 11.0 × 11.0 Å in the plane. It repeats 14 Å of amorphous In₃GaZn₂O₈ and 12 Å of amorphous HfO₂, with no vacuum. The periodic stack has 14 Å of amorphous In₃GaZn₂O₈ and 12 Å of amorphous HfO₂, with two abrupt interfaces and no hydrogen. Both glasses were melted and quenched together, with walls to keep their cations from mixing, on the learned potential NEP89, and then annealed on the learned potential PET-MAD, while a restraint kept the layers from polarising along the normal. This one was chosen from 8 that r²SCAN relaxed, by their energies, gaps, built-in fields and odd coordinations. It was quenched as InGaZnO₄, and In then replaced half of the Ga, evenly in depth and on the sites with more neighbours. r²SCAN aged it by keeping whichever of 812 local disturbances lowered it, and relaxed its atoms and its period at a fixed area. The glass rearranged on that replacement, with atoms moving by up to 2.3 Å, so a site may have other neighbours than in the InGaZnO₄ stack. The disorder of so small a cell leaves a built-in field of about 0.4 V/nm in the amorphous In₃GaZn₂O₈, in r²SCAN. It is one model of many possible local structures.", "method": "Plane-wave PAW DFT in our DFT code, with waves that fade out about a cutoff of 510 eV and end at 561, the one k-point (¼, ¼, ¼) and 0.01 eV of Gaussian smearing. The meta-GGA r²SCAN and the screened hybrid HSE06 each relaxed all the atoms, at a fixed lattice. The learned potential PET-MAD, which knows no charge, relaxed 46 starts of the bare defect and 48 with the passivant, and proposed their forms. Rough neutral single points, and then the relaxed states' orbitals, suggested which charges could be stable with the Fermi level between about -0.2 and 3.9 eV on HSE06's scale below. No charge past ±4 was tried, nor past ±2 in a cell that differs from the clean one only by an O atom or an added H. r²SCAN relaxed the likeliest forms, and any that were built by rule, with the charge +2, +1 or 0 when bare and +1 or 0 with the passivant. In each charge that the bare defect or the passivated one held, it also relaxed any new form among the lowest two that another learned potential found from those forms and 32 or more distortions. For the bare and the passivated defect that search had two rounds, whose starts and forms are counted together, repeats included. The second had more and other distortions, and handed up to twice as many forms to r²SCAN. HSE06 relaxed the lowest of them, and further starts. Each charge's lowest state was then solved again with a free spin and a search for lower electronic states. A charge counts only if it stays at the defect, and its periodic images are removed by this study's own solution of Komsa and Pasquarello's model for layered dielectrics. The single points are only of the charges that HSE06 holds. So small a cell can't show a shallow level. A layer's band edges are calculated apart, in the same functional on a k-mesh, and lined up by the potential at its inner atoms. They are the bulk material's, and lack a thin layer's confinement, though a monolayer's are those of the lone sheet. A crystal's have r²SCAN's shift from spin–orbit coupling, which nothing else has, and a glass's lie in the tails of its bands. No energy has vibrations or temperature.", "known_errors": "Against 10 measured activation energies of H₂'s reaction with dangling bonds and of the H's loss, with zero-point terms, HSE06 was 0.35 eV off on average (16% of their size). That missed our marks, but beat predicting no change between like cases. The others' mean misses were: HISS 0.36 eV (17%), r²SCAN 0.39 eV (18%). At the Si and Ge of a channel, its barriers counted from H₂ in the gas were on average 0.33 eV too low (21%), and its energies to free an H atom 0.48 eV too high (18%). Some of the measured barriers count from H₂ dissolved in the oxide, which could move that first error by 0.1 eV (6%) either way. Those are all in Si, SiGe, SiC or SiO₂, and no other material's, passivant's or step's energy was checked. r²SCAN's anharmonic X–H stretches were on average 2.6% from 12 measured ones, some of them on free surfaces. That failed our check, as it did no better between like cases than predicting no change. Against 10 measured levels of dangling bonds at Si and SiC under SiO₂, HSE06 was 0.58 eV off on average (28% of the gap). That failed our check, as it did no better between like cases than predicting no change. On Si its +1/0 levels were on average 0.31 eV too low (28%), and its 0/−1 levels 0.13 eV too high (12%). On SiC those of a C adatom over a second-layer C, which may not be the measured centre, were 2.01 eV too high (62%). Against 46 measured levels of main-group defects in bulk crystals, placed in the middle of such stacks' channels, HSE06 gave a value for 43, and was 0.13 eV off on average (7% of the gap). That missed our marks, but beat predicting no change between like cases. Against 24 measured levels of transition metals placed likewise, HSE06 was 0.18 eV off on average (13% of the gap). That passed our check. Against 9 measured levels in insulators, which are less surely assigned, HSE06 gave a value for 7, and was 0.54 eV off on average (8% of the insulator's calculated gap), mostly too low. That missed our marks, but beat predicting no change between like cases. Against 36 measured valence offsets at insulators, HSE06 was 0.73 eV off on average (36% of their size), mostly too low. That missed our marks, but beat predicting no change between like cases. HSE06's isotropic hyperfine couplings were a median of 22% from 9 measured ones. That missed our marks, but beat predicting no change between like cases. A 4×4 k-mesh moved r²SCAN's formation energies of seven defects by up to 0.03 eV (about 1%) in a stack on Si that is 12 Å wide, and a Si vacancy's by 0.18 eV (about 5%) in one of 11 Å. The search for forms had one round unless the method says two, and it can miss a lower one, above all in a glass. After one round, a harder search put some charge over 0.1 eV lower in r²SCAN in 18 of 70 random defects, by 0.55 eV on average (19% of those formation energies) and up to 1.3. After two, a third round did so in 8 of 50 others, by 0.47 eV on average (23% of those formation energies) and up to 1.0. A state with fewer than two unpaired electrons had our DFT code's light search for lower electronic states, and its standard one lowered none of 180 such states. In 139 defects, VASP's r²SCAN levels on the same structures differed by 0.02 eV on average (0.8% of the first layer's HSE06 gap). In 73 cases drawn at random, a wider search from another seed found a passivated form over 0.1 eV lower in r²SCAN for 21, by up to 3.44 eV (74% of its binding energy). In 69 cases, VASP's r²SCAN binding energy on the same structures differed by 0.03 eV on average (0.5%).", "notes": ["The lone interstitial: In HSE06's charge −1 it brings the new bonds In5–O260, In6–F261, In25–F261, In27–O240, In36–O222, Zn49–O99 and Hf144–O195. Charge +1 is lower in part of the gap, with holes in a new bond between two of the stack's anions beside the F. At the valence edge only the ion is used, since such a glass can trap holes in that way by itself.", "Where a charge has rebonded, that goes into its binding and reaction energies too.", "Bare: In HSE06's charge +2 every held start rebonded, so that the defect left the site at which it was made, or spread into the glass. A level to a charge that stayed includes that rearrangement, which needn't be undone when the carrier returns.", "Bare: No vacancy was annealed. An ionic glass can close up around an ionised one, so charge +2 may reach lower forms, which would raise its levels. In two bulk cells of amorphous IGZO, anneals gained 0.5 to 0.9 eV, though much of that may have been the glass's own ageing.", "Bare: A level within about 1 eV of an edge of amorphous In₃GaZn₂O₈ may be that of a carrier which the glass traps by itself, beside the defect.", "Bare: At a level outside the gap of amorphous In₃GaZn₂O₈, one of the two charges would in time give its carrier to those bands. It stays at the defect here, since this thin cell's gap is wider or its own atoms hold it.", "With the passivant: Other charges were tried only in r²SCAN, which gave none that HSE06 took up. This cell can't show a shallow level."], "conventions": "Edges, levels and orbitals count from each functional's own valence edge of amorphous In₃GaZn₂O₈, where that layer comes nearest to the bare defect, though a lone interstitial inside that layer counts from the edge at its own place. A built-in field makes that edge vary with depth, which moves any energy that changes the charge. A binding energy is what it takes to remove the passivant, and a reaction energy is negative where passivation gives energy off. An energy at an edge or at mid-gap has the Fermi level there in amorphous In₃GaZn₂O₈, and each defect in its lowest held charge. Atoms keep their numbers in the clean stack, added ones follow those, and z runs across the layers. Each near atom is at its periodic image nearest the defect, so a bond may cross the cell's edge. An IAO charge is an atom's charge in our DFT code's intrinsic atomic orbitals.", "band_edges_eV": {"HSE06": {"amorphous In₃GaZn₂O₈": {"valence": 0.0, "conduction": 2.26}, "amorphous HfO₂": {"valence": 0.02, "conduction": 5.57}}, "HISS": {"amorphous In₃GaZn₂O₈": {"valence": 0.0, "conduction": 3.19}, "amorphous HfO₂": {"valence": 0.02, "conduction": 6.37}}, "TASK": {"amorphous In₃GaZn₂O₈": {"valence": 0.0, "conduction": 2.07}, "amorphous HfO₂": {"valence": -0.17, "conduction": 5.15}}, "r²SCAN": {"amorphous In₃GaZn₂O₈": {"valence": 0.0, "conduction": 1.18}, "amorphous HfO₂": {"valence": -0.09, "conduction": 4.36}}}, "binding_energy_eV": {"against a free F atom": {"with both in charge +1": {"HSE06": 5.96, "HISS": 6.28}, "at the valence edge": {"HSE06": 2.11, "HISS": 1.82, "r²SCAN": 3.16}, "at mid-gap": {"HSE06": 3.24, "HISS": 3.42, "r²SCAN": 3.75}, "at the conduction edge": {"HSE06": 4.38, "HISS": 5.01, "r²SCAN": 4.34}}, "against interstitial F, as found at one place 5.4 Å into the amorphous In₃GaZn₂O₈": {"at the valence edge, with that as the fluoride ion": {"HSE06": 1.59, "r²SCAN": 1.34}, "at mid-gap, with that as the fluoride ion": {"HSE06": 1.59, "r²SCAN": 1.34}, "at the conduction edge, with that as the fluoride ion": {"HSE06": 1.59, "r²SCAN": 1.34}, "at mid-gap, with that in its lowest charge, which in HSE06 is +1": {"HSE06": 1.06, "r²SCAN": 1.34}}}, "reaction_energy_at_mid-gap_eV": {"exchanging atoms with F₂ molecules": {"HSE06": -2.47, "HISS": -2.77, "r²SCAN": -2.9}, "from HF, giving off 1/2 H₂": {"HSE06": 0.44, "HISS": 0.27, "r²SCAN": -0.08}}, "effect on the gap of amorphous In₃GaZn₂O₈": {"bare, it has the charge +2 across the gap, as a fixed charge or an ionised donor; with the passivant, it has the charge +1 across the gap, as a fixed charge or an ionised donor": ["HSE06", "HISS", "r²SCAN"]}, "lowest_held_charges_as_the_Fermi_level_rises_through_that_gap": {"bare": {"HSE06": ["+2"], "HISS": ["+2"], "TASK": ["+2"], "r²SCAN": ["+2"]}, "passivated": {"HSE06": ["+1"], "HISS": ["+1"], "r²SCAN": ["+1"]}}, "charge_transition_levels_eV": {"bare": {"+2/+1, which are never the lowest together in HSE06": {"HSE06": 3.85, "HISS": 4.46, "TASK": 3.49}, "+2/0": {"HSE06": 3.09, "HISS": 3.71, "TASK": 2.5, "r²SCAN": 2.27}, "+1/0, which are never the lowest together in HSE06": {"HSE06": 2.34, "HISS": 2.97, "TASK": 1.5}}, "passivated": "No deep level was found."}, "agreement_of_the_functionals": {"spread_of_the_binding_energy_at_mid-gap": "0.51 eV, or 16% of HSE06's binding energy", "all_give_the_reaction_with_the_elements_one_sign": true, "all_give_one_effect_on_the_gap": true}, "bare_at_mid-gap_in_HSE06": [{"charge": "+2", "net_spin_moment_mu_B": 0, "atoms": [{"atom": "Zn46", "bonds_angstrom": {"O99": 1.907, "O230": 1.957, "O81": 1.976, "O96": 2.046}, "bond_angles_degrees": [89.0, 106.9, 109.3, 110.3, 112.4, 126.0], "iao_charge": 1.47, "iao_charge_in_the_clean_stack": 1.48}, {"atom": "In35", "bonds_angstrom": {"O230": 2.108, "O234": 2.134, "O134": 2.148, "O103": 2.171, "O62": 2.175, "O186": 2.409}, "iao_charge": 1.11, "iao_charge_in_the_clean_stack": 1.12}, {"atom": "Hf149", "bonds_angstrom": {"O244": 2.023, "O256": 2.036, "O108": 2.078, "O183": 2.097, "O207": 2.126, "O230": 2.168}, "iao_charge": 1.52, "iao_charge_in_the_clean_stack": 1.52}, {"atom": "Hf155", "bonds_angstrom": {"O189": 2.012, "O186": 2.039, "O256": 2.041, "O192": 2.1, "O125": 2.223, "O106": 2.29}, "iao_charge": 1.53, "iao_charge_in_the_clean_stack": 1.55}, {"atom": "In32", "bonds_angstrom": {"O70": 2.101, "O231": 2.125, "O75": 2.15, "O93": 2.187, "O233": 2.266, "O192": 2.3}, "iao_charge": 1.17, "iao_charge_in_the_clean_stack": 1.17}, {"atom": "O230", "bonds_angstrom": {"Zn46": 1.957, "In35": 2.108, "Hf149": 2.168}, "bond_angles_degrees": [101.2, 122.9, 124.5], "iao_charge": -1.03, "iao_charge_in_the_clean_stack": -0.99}, {"atom": "Zn50", "bonds_angstrom": {"O103": 1.996, "O96": 2.002, "O70": 2.019, "O125": 2.095}, "bond_angles_degrees": [81.9, 89.4, 106.6, 112.7, 119.4, 149.9], "iao_charge": 1.49, "iao_charge_in_the_clean_stack": 1.51}, {"atom": "Hf159", "bonds_angstrom": {"O131": 2.03, "O198": 2.095, "O64": 2.1, "O129": 2.126, "O140": 2.147, "O217": 2.283}, "iao_charge": 1.57, "iao_charge_in_the_clean_stack": 1.59}], "distances_across_the_defect_angstrom": {"Zn46–Hf149": 3.19, "Hf149–Hf155": 3.51, "Zn46–In35": 3.6, "In35–Hf155": 3.74, "In35–Hf149": 3.76, "Zn46–Hf155": 4.35}, "new_bonds_angstrom": {"In35–O230": 2.11, "Zn46–O230": 1.96, "Zn50–O125": 2.1, "O92–Hf180": 2.35, "Hf142–O199": 2.27, "Hf149–O230": 2.17}, "broken_bonds_angstrom": {"In32–O230": 5.27, "Zn50–O230": 2.61, "Hf155–O230": 2.95, "Hf159–O199": 3.76}, "largest_move_of_a_host_atom_angstrom": {"within 5 Å": 3.0, "beyond": 1.25}, "included_correction_for_periodic_images_eV": 0.17}], "passivated_in_HSE06": [{"charge": "+1", "net_spin_moment_mu_B": 0, "atoms": [{"atom": "F261", "bonds_angstrom": {"Zn46": 2.097, "Hf149": 2.165}, "bond_angles_degrees": [104.0], "iao_charge": -0.58}, {"atom": "In27", "bonds_angstrom": {"O81": 2.037, "O75": 2.1, "O181": 2.11, "O234": 2.21, "O240": 2.22}, "iao_charge": 1.18, "iao_charge_in_the_clean_stack": 1.16}, {"atom": "O207", "bonds_angstrom": {"Hf149": 2.048, "In31": 2.082, "Hf150": 2.245}, "bond_angles_degrees": [104.0, 113.7, 142.3], "iao_charge": -0.81, "iao_charge_in_the_clean_stack": -0.83}, {"atom": "In32", "bonds_angstrom": {"O70": 2.096, "O231": 2.167, "O93": 2.188, "O75": 2.21, "O233": 2.23, "O192": 2.24}, "iao_charge": 1.18, "iao_charge_in_the_clean_stack": 1.17}, {"atom": "O230", "bonds_angstrom": {"Zn50": 1.964, "Hf155": 2.067, "In35": 2.111}, "bond_angles_degrees": [96.5, 126.3, 136.6], "iao_charge": -0.99, "iao_charge_in_the_clean_stack": -0.99}, {"atom": "Zn46", "bonds_angstrom": {"O99": 1.979, "O125": 1.987, "O96": 2.011, "F261": 2.097}, "bond_angles_degrees": [96.8, 99.2, 104.9, 107.4, 113.8, 129.9], "iao_charge": 1.5, "iao_charge_in_the_clean_stack": 1.48}, {"atom": "O81", "bonds_angstrom": {"Zn43": 1.891, "Zn54": 1.946, "In27": 2.037}, "bond_angles_degrees": [94.1, 110.3, 115.2], "iao_charge": -1.16, "iao_charge_in_the_clean_stack": -1.22}], "new_bonds_angstrom": {"In27–O240": 2.22, "In35–O230": 2.11, "Zn46–O125": 1.99, "Zn46–F261": 2.1, "Zn49–O99": 2.14, "Hf149–F261": 2.17}, "broken_bonds_angstrom": {"In27–O207": 3.42, "In32–O230": 3.32, "Zn46–O81": 3.38}, "largest_move_of_a_host_atom_angstrom": {"within 5 Å": 1.18, "beyond": 0.24}, "included_correction_for_periodic_images_eV": 0.06, "near_atoms_angstrom": {"F261": [0.0, 0.0, 0.0], "Zn46": [1.72, 1.2, 0.07], "Hf149": [-0.38, -0.26, -2.12], "In35": [0.46, -1.8, 1.54], "O256": [1.69, -0.07, -1.99], "O207": [-2.27, -0.37, -1.33], "O230": [2.3, -1.21, 0.68], "O234": [-1.21, -0.92, 2.49], "O81": [-0.91, 1.89, 2.08], "O62": [-0.81, -2.99, 0.16], "O99": [0.94, 2.91, -0.58], "In27": [-2.56, 0.71, 1.89], "O108": [-1.16, 1.53, -2.69], "O96": [1.98, 1.77, 1.98], "Zn54": [-0.01, 0.67, 3.29], "O244": [-0.45, -2.23, -2.48], "In31": [-2.62, -2.12, -0.26], "Hf155": [2.93, -1.57, -1.25], "Zn50": [2.89, -0.09, 2.19], "O125": [3.55, 0.85, -0.61], "O75": [-3.54, -1.07, 1.38], "Hf150": [-3.24, 1.55, -1.97], "O181": [-3.87, 2.3, 1.39], "Zn43": [-1.39, 3.56, 2.83], "O70": [4.84, -0.12, 1.89], "O233": [-4.01, -3.51, 0.61], "O240": [-3.74, 0.96, 3.76], "O192": [4.9, -2.16, -0.89], "In32": [5.47, -2.02, 1.27], "O231": [4.38, -3.89, 1.13], "O93": [-5.02, -2.28, 3.38]}}], "higher_forms_with_the_passivant": {"charge +1": {"r²SCAN": [{"eV_higher": 0.04, "net_spin_moment_mu_B": 0, "new_bonds_angstrom": {"In35–O230": 2.2, "In35–F261": 2.26, "Zn46–F261": 2.06, "Hf149–F261": 2.27}, "broken_bonds_angstrom": {"In32–O230": 2.83}}]}}, "charges_tried_and_not_held_with_the_passivant": {"r²SCAN": {"0": "an electron lay in the stack's own empty states, wholly or in part"}}, "run_times": ["r²SCAN relaxation in our DFT code, 51 runs (259 to 261 atoms): 135 to 1,639 s each on 16 vCPUs (AMD EPYC, Intel Xeon).", "search of the defect's forms with the learned potential PET-MAD, 6 runs (259 to 261 atoms): 294 to 1,194 s each on 16 vCPUs (AMD EPYC, Intel Xeon).", "r²SCAN single point with a search for lower states in our DFT code, 9 runs (259 to 261 atoms): 171 to 614 s each on 32 vCPUs (AMD EPYC, Intel Xeon).", "r²SCAN rough single points on the proposed forms in our DFT code, 14 runs (259 to 261 atoms): 43 to 364 s each on 16 vCPUs (AMD EPYC, Intel Xeon).", "relaxations with a learned potential, and not DFT, 12 runs (259 to 261 atoms): 7 to 19 s each on one shared H100.", "HSE06 relaxation in our DFT code, 9 runs (259 to 261 atoms): 22 to 48 s each on one H200.", "HSE06 single point with a search for lower states in our DFT code (260 atoms): 1,199 s on 32 vCPUs (AMD EPYC).", "HSE06 single point with a search for lower states in our DFT code, 5 runs (259 to 261 atoms): 59 to 64 s each on one H200.", "HISS single point with a search for lower states in our DFT code, 4 runs (259 to 260 atoms): 87 to 96 s each on one H200.", "HISS single point with a search for lower states in our DFT code (260 atoms): 1,479 s on 32 vCPUs (AMD EPYC).", "TASK single point with a search for lower states in our DFT code, 4 runs (259 to 260 atoms): 177 to 400 s each on 32 vCPUs (AMD EPYC, Intel Xeon).", "HSE06 relaxation in our DFT code (261 atoms): 315 s on 32 vCPUs (AMD EPYC).", "HSE06 relaxation in our DFT code, 2 runs (261 atoms): 48 to 52 s each on one H100.", "HSE06 single point with a search for lower states in our DFT code, 2 runs (261 atoms): 63 to 66 s each on one H100."]}